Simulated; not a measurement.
{"formula": "MgVSi2O6", "space_group": "C2/c", "property": "Bader charges", "method": {"name": "r²SCAN+U (U = 1 eV on V), with Bader's analysis of the density", "program": "our DFT code", "known_error": "In our tests on over 100 crystals, our DFT code's and VASP's mean charges of an element differed by 0.01 e in the median, and by about 0.3 e at most, in perchlorates, where our DFT code's match a calculation with all the electrons."}, "notes": ["Sites are numbered by element in the order of the structure's list, and are given only where an element's atoms differ by 0.05 e or more.", "A Bader charge is not an oxidation state: in a salt it's usually smaller, and in an alloy it also counts how the atoms share the space.", "Our own script averages the atoms' charges, and gives any maximum of the density on a bond between two like atoms of a non-metal or metalloid to those atoms.", "The remaining notes are on the crystal's structure and ground state.", "In our tests on oxides, the gap in r²SCAN with a U missed measured ones by 0.5 eV on average, and was about as often too wide as too narrow.", "r²SCAN+U can choose the wrong magnetic order, or give one to a crystal that really has none."], "caution": "The crystal's structure or ground state is in some doubt; see the notes after the results.", "structure": {"cell": {"a": 10.124, "b": 8.864, "c": 5.326, "beta": 111.87}, "sites": [["Mg", "4e", 0, 0.263, 0.25], ["V", "4e", 0, 0.9098, 0.25], ["Si", "8f", 0.2056, 0.4102, 0.697], ["O", "8f", 0.1184, 0.2569, 0.6509], ["O", "8f", 0.1226, 0.0982, 0.1743], ["O", "8f", 0.1524, 0.5297, 0.8779]], "relaxed_in": "r²SCAN+U (U = 1 eV on V)", "starting_structure": "a calculated one from the Materials Project"}, "values": {"mean_charges_e": {"Mg": 1.77, "V": 1.56, "Si": 3.33, "O": -1.66}, "charges_of_unlike_sites_e": {"O1": -1.64, "O2": -1.64, "O3": -1.71}, "mean_basin_volumes_Å3": {"Mg": 5.0, "V": 9.9, "Si": 2.8, "O": 15.1}}, "ground_state": {"method": "r²SCAN+U", "program": "our DFT code", "energy_above_hull_meV_per_atom": 21, "magnetic_order": "antiferromagnetic"}, "notes_on_the_results": {"notes": ["The remaining notes are on the crystal's structure and ground state.", "The crystal's relaxation moved far from the starting structure."]}, "run_times": {"this_property": ["Our DFT code, r²SCAN+U single point with Bader charges (20 atoms, 175 k-points, spin-polarised): 41 s on 16 vCPUs (AMD EPYC)."]}}